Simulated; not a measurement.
{"formula": "Ru2WGa", "space_group": "Fm-3m", "property": "Bader charges", "method": {"name": "r²SCAN, with Bader's analysis of the density", "program": "our DFT code", "known_error": "In our tests on over 100 crystals, our DFT code's and VASP's mean charges of an element differed by 0.01 e in the median, and by about 0.3 e at most, in perchlorates, where our DFT code's match a calculation with all the electrons."}, "notes": ["A Bader charge is not an oxidation state: in a salt it's usually smaller, and in an alloy it also counts how the atoms share the space.", "Our own script averages the atoms' charges, and gives any maximum of the density on a bond between two like atoms of a non-metal or metalloid to those atoms.", "Electrons between the atoms, as in an electride, count as an atom's unless the density has a maximum there.", "The values leave out spin–orbit coupling."], "caution": "The crystal's structure or ground state is in some doubt; see the notes after the results.", "values": {"mean_charges_e": {"Ru": -0.64, "W": 0.82, "Ga": 0.46}, "mean_basin_volumes_Å3": {"Ru": 15.9, "W": 13.9, "Ga": 11.2}}, "structure": {"cell": {"a": 6.104}, "sites": [["Ru", "8c", 0.25, 0.25, 0.25], ["W", "4a", 0, 0, 0], ["Ga", "4b", 0.5, 0.5, 0.5]], "relaxed_in": "r²SCAN", "starting_structure": "a calculated one from the Alexandria database"}, "ground_state": {"method": "r²SCAN", "program": "our DFT code", "energy_above_hull_meV_per_atom": 83, "magnetic_order": "ferromagnetic", "kind_of_order_is_decided_in_this_method": false}, "notes_on_the_results": {"notes": ["The remaining notes are on the crystal's structure and ground state.", "The magnetic order is undecided, since the lowest states are too close to rank with confidence. DFT often gives a metal weak moments that the real one lacks, so this one's may not be real."]}, "run_times": {"this_property": ["Our DFT code, r²SCAN single point with Bader charges (4 atoms, 16×16×16 k-mesh, spin-polarised): 61 s on 4 vCPUs (Intel Xeon)."]}}